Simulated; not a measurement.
{"formula": "Cs2CrCl2F4", "space_group": "I4/mmm", "property": "refractive index and optical absorption", "method": {"name": "r²SCAN+U+rVV10 by independent particles, moved to HSE06's gap, without excitons, local fields, phonons or spin–orbit coupling", "program": "dft", "known_error": "We have no test on magnets, and in our tests on 54 other crystals with direct gaps over 1.2 eV, it missed the refractive index measured below the gap by 3% on average."}, "notes": ["The onsets share the error of HSE06's gap. In our tests on 44 magnetic insulators of 3d metals, HSE06 missed the measured gap, mostly an edge of absorption, by 0.7 eV on average, and was usually too wide.", "Coordinates of k are in the reciprocal axes of the conventional cell.", "The remaining notes are on the crystal's structure and ground state.", "In our tests on five chlorides and bromides, the gap in r²SCAN with a U was up to 1.5 eV too narrow. We have tested no fluoride, whose gap may be several eV too narrow.", "r²SCAN+U+rVV10 can choose the wrong magnetic order, or give one to a crystal that really has none."], "caution": "Some of these results are doubtful; see the notes after them.", "values": {"refractive_index_at_long_wavelengths": 1.69, "electronic_permittivity": 2.86, "refractive_index_at_589_nm": 1.72, "refractive_index_at_589_nm_by_polarisation": {"across c": 1.68, "along c": 1.8}, "birefringence_at_long_wavelengths": 0.101, "birefringence_at_589_nm": 0.121, "abbe_number": null, "onset_of_direct_absorption_at_1_per_μm_eV": 4.97, "onset_above_band_gap_eV": 2.59, "onset_of_direct_absorption_at_10_per_μm_eV": 5.05, "direct_absorption_at_589_nm_per_μm": 0, "efficiency_of_an_ideal_solar_cell_0.5_μm_thick_by_direct_absorption_percent": 1.6}, "structure": {"cell": {"a": 6.891, "c": 8.261}, "sites": [["Cs", "4d", 0, 0.5, 0.25], ["Cr", "2a", 0, 0, 0], ["Cl", "4e", 0, 0, 0.2824], ["F", "8h", 0.1857, 0.1857, 0]], "relaxed_in": "r²SCAN+U+rVV10 (U = 1 eV on Cr)", "starting_structure": "a calculated one, made by putting other elements into a structure from the Materials Project or the Crystallography Open Database and relaxing it with the learned potential PET-OMat"}, "ground_state": {"method": "r²SCAN+U+rVV10", "program": "dft", "energy_above_hull_meV_per_atom": 51, "magnetic_order": "ferromagnetic", "kind_of_order_is_decided_in_this_method": false}, "notes_on_the_results": {"notes": ["Every transition is moved up by 1.47 eV, which makes the least direct gap 2.45 eV, as in HSE06. The band gap in HSE06 is 2.39 eV, and without phonons nothing is absorbed between the two.", "The transition across r²SCAN+U+rVV10's least direct gap, at the zone-boundary point k = (0, 0, 1), is forbidden or nearly so: its Kane energy 2|p|²/m is under 0.01 eV. The first transition at that point whose mean Kane energy is 1 eV or more lies 2.81 eV higher.", "Direct absorption that is under 1 per μm, but can still matter in a thick piece, begins at the least direct gap of 2.45 eV.", "Some polarisation reaches 1 per μm at 3.40 eV, but from 3.46 to 4.68 eV none does, and only at 4.98 eV do they all. By axis, it is first reached at 3.40 eV across c and 4.94 eV along c. In between, the strongest absorption falls back to 0.00 per μm, at 3.82 eV.", "Up to 9 eV, the mean ε₂, smoothed by 0.1 eV, has 5 peaks, of which the lowest in energy and the most prominent are 2.9 at 5.3 eV, 3.0 at 6.0 eV, 2.0 at 7.7 eV and 2.5 at 8.8 eV.", "The mean index rises by 0.0284 from 656 to 486 nm, for an Abbe number of 25.5, which doesn't count, since the crystal absorbs at or near those wavelengths.", "Sunlight (AM1.5G) offers 7.7 mA/cm² above the band gap of 2.39 eV, of which a film 500 nm thick on a mirror, with no reflection at its front, absorbs 0.9 by direct transitions. With only the radiative loss of a perfect absorber with that gap, a film's efficiency would be 1.6%. That is as uncertain as the absorption near the edge.", "The shift exceeds the gap that it corrects, so the strength of the absorption near the edge is uncertain. Where that absorption is strong, the index is uncertain too, even at long wavelengths. In a magnet one shift for all transitions is crude, and those within an ion's own shell, which colour many such crystals, are missing.", "A weaker band lies below the main absorption, and the onset at 1 per μm may be either's.", "The remaining notes are on the crystal's structure and ground state.", "The magnetic order is undecided, since the lowest states are too close to rank with confidence.", "The gap depends on the order: in r²SCAN+U+rVV10 and on the same k-points, another state, with opposed spins and no net moment, has a gap that is 0.08 eV wider."]}, "run_times": {"this_property": ["HSE06 single point with band energies, 2 runs (9 atoms, 45 k-points, spin-polarised): 17 s (bands at 1 k-point) and 47 s (bands at 4 k-points) on 16 vCPUs (Intel Xeon).", "r²SCAN+U+rVV10 single point with independent-particle optics (9 atoms, 6×6×6 k-mesh, 81 bands, k·p interpolation between the k-points, spin-polarised): 76 s on 4 vCPUs (Intel Xeon).", "r²SCAN+U+rVV10 single point with independent-particle optics (9 atoms, 6×6×6 k-mesh, 1 k-point for the optics, 19 empty bands, spin-polarised): 66 s on 4 vCPUs (Intel Xeon).", "Together these used 27 vCPU-minutes."]}}